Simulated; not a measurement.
{"film": "Ru", "face": "Ru(0001)", "precursor": "Ru(chd)(CO)3", "co_reactants": ["N2H4"], "abbreviations": {"chd": "1,3-cyclohexadiene, C6H8", "C6H6": "benzene, C6H6"}, "about": "A calculated cycle of thermal atomic layer deposition (ALD), in growth on one face of the film itself, so it says nothing of nucleation on another material. Its values are calculated, and use a measurement only where they say so. The precursor and the process may never have been tried, and volatility wasn't calculated. * marks an adsorbed species, (g) a gas and (s) a solid. Formulas show which atoms are joined, and no multiple bonds.", "caveat": "In rev-vdW-DF2's tests of this slab with Cl, CO and an adatom, a finer k-mesh than the energies' moved an energy of adsorption by up to 0.01 eV (0.5%), a wider cell (where the site was the same) by 0.01 eV (0.6%), and more held layers by 0.07 eV (3.3%), where the percentages are of those energies' mean size.", "series": ["Thermal ALD on Ru(0001) with N2H4, in which the metal's precursor changes", "Thermal ALD on Ru(0001) from Ru(chd)(CO)3, in which the co-reactant changes", "Thermal ALD from Ru(chd)(CO)3 and N2H4, in which the film or its face changes"], "conditions": "Ru(chd)(CO)3 at 10 Pa for 2 s, then N2H4 at 100 Pa for 10 s, each followed by 5 s in vacuum.", "method": {"slab": "The slab was cut from the crystal at rev-vdW-DF2's lattice (a = 2.711, c = 4.276 Å), and is 6.4 Å thick, with its lowest 50% of atoms held.", "dft": "Plane-wave PAW DFT in our DFT code. Each adsorbed fragment and each step was calculated alone on a slab about 11 to 14 Å wide. Learned potentials proposed poses and paths, and rev-vdW-DF2 gave the structures and the adsorbates' harmonic vibrations. r²SCAN+rVV10, optB88-vdW and RPBE are single points on those. optB88-vdW is close kin to rev-vdW-DF2, so their agreement shows little. RPBE has no dispersion, and can leave a molecule unbound on those structures, which acts as a false barrier to its landing, so its kinetics means little for bulky precursors.", "network": "The steps were listed by rule: the loss of each ligand, the scissions of small fragments, chosen transfers of H and of ligands, and the ways to volatile products. A step outside that list may be faster. A metal complex or silane that any of our cycles doses is taken only in the pose in which it lands, even where a step makes it on the face. Some have a form that is lower by 0.2 to about 2 eV, so such a step can be far too slow. A larger ligand breaks down only by the one or two routes that a rough search with the learned potential PET-MAD found easiest, and takes H in one order. That choice matters: for one Ru precursor, adding other cycles' carbon fragments cut the growth 7 to 600 times, and the precursor's own deposition thousands of times.", "rates": "Harmonic transition-state theory, on the adsorbates' own modes less a saddle's lowest, with those under 50 cm⁻¹ raised to that, and ideal gases with their full entropy. There's no tunnelling, and equivalent paths count once. Diffusion and a molecule's landing in its adsorbed state are assumed to have no barrier. An atom joins or leaves a solid, with no barrier, as a bare adatom. On a flat face a lone one usually lies well above the solid, so the last ligand may leave more easily at a real step or island. A metal atom can also do so with one of the face's O, as at a kink, and in a further run with one halogen. Either can give etching, which may or may not be real. Where DFT's layers of a compound film's own elements, or of Al or Zn, gather into islands, atoms also pass straight between those and the solids, which can speed etching as well as growth, though a step's values are a lone adatom's. Other atoms first have to leave theirs.", "simulation": "Our own mean-field rate equations, with 15 sites a nm² and nothing fitted to measurements, ran from the clean face for up to 100 cycles. Residues can go on building up for thousands, so even a growth that isn't marked as still changing may later fall, or stop. By-products never return, one with a metal, Si or B but no C or H leaves no faster than its vapour pressure in that functional allows (where it isn't also a reactant, and the calculated solids and 100 Pa of O2 can make it up; RPBE's is often many powers of ten above the others', and can give false etching), and the face keeps its structure. In a cycle, residues stay on top and block the face, and a solid that their chemical potentials favour is only noted. The precursor was also run by itself, on the steps that all its cycles on this face share, and once more with its metal's carbides, nitrides, oxides and phosphides free to grow and one atomic layer of the film within reach. Any carbon of its own can also become graphite, with no barrier, in a third such run, and in no other. In those three its own O, and its N except on a nitride, are crowded as its other fragments are. No other solid has a surface of its own, so the model can miss the growth of an oxide that ends a real window. The cycles ended sooner only where they repeated exactly, or were very slow to integrate. Any others are marked as still changing if their deposit varied by over 5% plus 0.005 atoms a nm² in the last 30, unless they swing. A swing's mean can depend on the time steps. Bare foreign adatoms that are under 1e-20 a site name no solid, unless the face also holds islands of them, or bare carbon chains.", "crowding": "A fragment's binding weakens as in DFT's layers of it, or of one with the same two or more atoms other than H, and steeply beyond the densest, which a small cell can make too sharp for a large ligand. Any other, and NH3, is raised by the layer's spreading pressure times its van der Waals footprint, and if it's volatile by at most its binding. Any attraction in DFT's layers is left out, unless single atoms gather into islands. A gas with a calculated vapour pressure counts as volatile above 1e-4 Pa, a sharp switch that can itself start or stop the growth. Only this cycle's own layers lend their curves, so another cycle on this face may crowd the same fragment differently. A molecule that may lie on top of the layer takes almost no room, so one that evaporates slowly can pile up past a layer. A metal complex's saddle is raised as its reactants are, and any other by the mean of its two sides. There are no hydrogen bonds between unlike species, so NH3 and H2O are hindered too much. In 5678 of our rev-vdW-DF2 calculations of a fragment or a saddle in a layer of another, made after this rule was chosen, the mean rise was 0.52 eV, and 0.80 eV by this rule, whose mean error was 0.50 eV (77% of the rises' mean size). 40% of those layers were of O, CO, Cl or F, and 75% on pure metals. A full layer can jam, since a step's products need their whole size in it, which can give a false lack of growth. Growth can be very sensitive to those sizes: making one residue 7% smaller cut one cycle's a hundredfold, and giving fragments that differ only in H their own sizes, in place of one, moved some onsets by over 200 K, in several functionals alike. The model also assumes that H crowds only H, that bare metal atoms crowd only each other, that a co-reactant's own O, N, halogen, Si, B, Al or Zn species crowd only each other (but for O beside a halide or oxide precursor), and that all the rest crowd each other. In DFT's layers those groups do crowd each other. The assumption stands in for a real layer's defects and for reactions on top of it, so the groups' amounts can add up to more than a real face holds. One further run has a single group. Where a layer was calculated in two cells, and its lone fragment binds more strongly in the wider one than in the narrower, that gain is left out, as is any smaller repulsion."}, "checks_against_measurements": ["This model missed our pass mark against published processes (70% of each outcome right, and temperatures within 50 K, better than guessing their median and 75% in order). So did an earlier version, whose cases guided its changes. It ran at its own doses, on flat faces, and is fitted to no case, but wasn't built blind to any. Growth counted, self-limited or not, at any temperature that the paper tried, unless one foreign solid stayed favoured. The figures are rev-vdW-DF2's. Its new cases are too few for a pass. Of 6 processes that grew the metal, it grew it in 3, but all of those are just old cases with one more dose. In 6 that grew an oxide or a nitride, it grew no metal, but nothing else either. For 7 precursors, its temperatures of decomposition were a mean 219 K from the published ones (42% of the absolute temperature; +162 K with its sign), or 120 K (23%; +40 K) if their carbon can become graphite, against 85 K for guessing their median. Many of the published ones are only upper bounds, and one is disputed. On the old cases, which are no test of the changes, it grew the metal in 19 of the 24 that did (RPBE in 4, and rev-vdW-DF2 in 2 if every adsorbate crowds every other), and wrongly in 3 of the 11 that didn't. It was off by 78 K (16%; +58 K) in 18 lowest reported temperatures of growth, against 47 K for guessing, and by 267 K (50%; +255 K) in 8 of decomposition, or 126 K (24%; +37 K) with graphite, against 86 K. Temperatures outside 50 to 650 °C count as those ends, and without graphite 9 of the 15 precursors didn't decompose below 650 °C. Most of the processes that grew the metal burn the ligands of Ru, Rh or Ir, and none confirms the model's growth from a chloride, or of a silicide or an aluminide.", "Against the tabulated enthalpies of 26 whole reactions of 12 precursors (halides, carbonyls and RuO₄), for each molecule of precursor, the mean absolute error was 1.57 eV (47% of the mean size) in rev-vdW-DF2, 1.59 (47%) in r²SCAN+rVV10, 1.94 (57%) in optB88-vdW and 1.76 (52%) in RPBE. Every one was too far uphill in every method, so the methods' spread doesn't show this error. VASP repeated three of them in all but RPBE, and was a further 0.05 to 0.36 eV uphill (2% to 13% of the error). In rev-vdW-DF2, 93 differences between them of over 0.3 eV (5.1 on average) were 15% off, and 95% had the right sign. So rev-vdW-DF2 missed our pass mark (0.5 eV and 15%). For 3 that burn two precursors' ligands, the mean absolute error was 5.53 eV (8.9% of the mean size) in rev-vdW-DF2, 4.46 (7.1%) in r²SCAN+rVV10, 5.67 (9.1%) in optB88-vdW and 4.88 (7.8%) in RPBE. So rev-vdW-DF2 missed our pass mark (the same).", "Against 15 barriers of small molecules on Ru, Rh, Ir and NiAl, derived from measurements (three are those of functionals that match molecular beams, one of them RPBE), the mean absolute error was 0.41 eV (46% of the mean size) in rev-vdW-DF2, 0.50 (55%) in r²SCAN+rVV10, 0.35 (39%) in optB88-vdW and 0.16 (18%) in RPBE. On average rev-vdW-DF2 put the 7 from the gas 0.56 eV (77%) too low, the 5 splittings on the surface 0.29 eV (31%) too low and the 3 recombinations 0.28 eV (22%) too high. In rev-vdW-DF2, 29 differences between them of over 0.2 eV (0.87 on average) were 58% off, and 86% had the right sign. So rev-vdW-DF2 missed our pass mark (0.2 eV and 25%, with differences under 50% off and 85% right in sign). RPBE met it. Trends between faces are barely tested. No measured case had a halogen, a precursor or a large ligand, or was on Mo or a silicide.", "Against 9 binding energies of H, O and small molecules on Ru, Rh and Ir, derived from measurements, the mean absolute error was 0.33 eV (29% of the mean size) in rev-vdW-DF2, 0.49 (43%) in r²SCAN+rVV10, 0.33 (29%) in optB88-vdW and 0.29 (25%) in RPBE. In rev-vdW-DF2, all of them were too strong. RPBE's error is mostly that of NH₃ and two alkanes, which it binds too weakly or not at all. In rev-vdW-DF2, 7 differences between them of over 0.2 eV (0.61 on average) were 25% off, and 100% had the right sign. So rev-vdW-DF2 missed our pass mark (0.2 eV and 25%, with differences under 50% off and 85% right in sign). Trends between faces are barely tested. No measured case had a halogen, a precursor or a large ligand, or was on Mo or a compound."], "this_network": {"fragments": 82, "steps": {"with a saddle": 113, "with no saddle on their lowest proposed path": 2, "with an estimated top": 3}, "layers": 17}, "how_steps_are_given": "Each functional's list is the reaction energy and the barrier (electronic, in eV), and log10 of the rate constant per second at 200, 300 and 400 °C. All are for the bare face, and count from reactants that lie apart, so crowding changes them. A rate is the constant times each reactant's coverage, and a landing's is for one site at its dose's pressure. The bonds and the prefactor are rev-vdW-DF2's, and the prefactor goes with the electronic barrier at 300 °C. The lists of fastest steps rank only scissions, chosen transfers and desorption, and not additions or most other reverse steps, which may be faster.", "cycle": {"simulation": "rev-vdW-DF2's at 100 °C", "outcome": "unlimited growth, with solid C favoured", "its last cycle's balance for each Ru atom, to two figures, without traces but with side reactions, which an endless supply of gas can make huge": "Ru(chd)(CO)3(g) → Ru(s) + C6H6(g) + 3 CO(g) + H2(g)", "doubt": "For its gases to leave at 100 °C, the model's crowding has to weaken their binding: C6H6's by at least 1.2 eV. On a real face they may stay, or react in another way.", "route": "One closed route along that cycle's net flows, for one unit of Ru. Others run beside it, so its net reaction needn't be the balance. On balance this route takes up no N2H4.", "net": {"reaction": "Ru(chd)(CO)3(g) → Ru(s) + C6H6(g) + 3 CO(g) + H2(g)", "electronic energy, and free energy at 200, 300 and 400 °C with each gas at 1 bar, in eV": {"rev-vdW-DF2": [2.6, -0.44, -0.99, -1.54], "r²SCAN+rVV10": [2.89, -0.15, -0.7, -1.25], "optB88-vdW": [2.48, -0.57, -1.12, -1.66], "RPBE": [2.16, -0.88, -1.43, -1.98]}, "agreement": "The functionals agree on the sign at 300 °C, where they differ by up to 0.73 eV, or 69% of its mean size.", "by_other_methods": {"about": "Enthalpy at 298 K, partly from measurement. The gases and the solid's free atoms are in each method, in Gaussians, with rev-vdW-DF2's vibrations. The atoms condense by their elements' measured enthalpies of sublimation (CRC Handbook, 2000), and a compound forms from its elements in rev-vdW-DF2. It has no spin–orbit coupling, whose lowering of a heavy atom would put deposition further downhill. No rate or simulation uses it. Against the tabulated enthalpies of 12 reductions of gaseous halides and oxides by H₂, the mean absolute error was 0.46 eV (20% of the mean size) in ωB97M-V, 0.55 (23%) in ωB97M(2) and 0.35 (15%) in CCSD(T). So ωB97M-V missed our pass mark (0.5 eV and 15%). On the 26 reactions by which the slabs' methods were checked, the mean absolute error was 0.72 eV (21% of the mean size) in ωB97M-V, 0.85 (25%) in ωB97M(2) and 0.32 (9.4%) in CCSD(T). On the 3 that burn ligands, the mean absolute error was 1.68 eV (2.7% of the mean size) in ωB97M-V, 1.68 (2.7%) in ωB97M(2) and 0.32 (2.1%) in CCSD(T) (on the 1 that gave a value). No scored case had Rh or Ir.", "enthalpy_at_25_°C_eV": {"CCSD(T)": 1.58, "ωB97M-V": 1.03, "ωB97M(2)": 2.01}}}, "doses": [{"dose": "Ru(chd)(CO)3", "sum": "Ru(chd)(CO)3(g) → Ru(s) + C6H6(g) + 3 CO(g) + H2(g)", "steps": [{"step": "Ru(chd)(CO)3(g) → Ru(chd)(CO)3*", "rev-vdW-DF2": [-3.74, 0.0, 3.7, 3.7, 3.6], "r²SCAN+rVV10": [-4.39, 0.0, 3.7, 3.7, 3.6], "optB88-vdW": [-3.45, 0.0, 3.7, 3.7, 3.6], "RPBE": [-1.2, 0.0, 3.7, 3.7, 3.6]}, {"step": "Ru(chd)(CO)3* → Ru(cyclo[CH2CHCHCHCHCH])(CO)3* + H*", "rev-vdW-DF2": [-0.33, 0.54, 10.2, 10.9, 11.4], "r²SCAN+rVV10": [-0.39, 0.52, 10.5, 11.1, 11.6], "optB88-vdW": [-0.27, 0.59, 9.7, 10.5, 11.0], "RPBE": [0.07, 0.92, 6.2, 7.6, 8.6], "bonds_at_the_saddle": "C–H 1.42 Å", "log10_prefactor": 15.7}, {"step": "Ru(cyclo[CH2CHCHCHCHCH])(CO)3* → Ru(CO)3* + cyclo[CH2CHCHCHCHCH]*", "rev-vdW-DF2": [-1.02, 0.12, 12.1, 12.3, 12.5], "r²SCAN+rVV10": [-1.06, 0.16, 11.7, 12.0, 12.2], "optB88-vdW": [-1.04, 0.0, 13.0, 13.1, 13.1], "RPBE": [-1.02, 0.01, 13.0, 13.1, 13.1], "bonds_at_the_saddle": "Ru–C 2.49 Å", "log10_prefactor": 13.4}, {"step": "cyclo[CH2CHCHCHCHCH]* → C6H6* + H*", "rev-vdW-DF2": [-0.62, 0.47, 9.4, 10.1, 10.6], "r²SCAN+rVV10": [-0.7, 0.51, 9.0, 9.8, 10.3], "optB88-vdW": [-0.53, 0.53, 8.7, 9.5, 10.1], "RPBE": [-0.48, 0.55, 8.5, 9.4, 10.0], "bonds_at_the_saddle": "C–H 1.60 Å", "log10_prefactor": 14.2}, {"step": "C6H6* → C6H6(g)", "rev-vdW-DF2": [2.45, 2.45, -9.6, -5.1, -1.9], "r²SCAN+rVV10": [2.83, 2.83, -13.7, -8.5, -4.8], "optB88-vdW": [2.2, 2.2, -7.0, -2.9, -0.1], "RPBE": [0.64, 0.64, 9.6, 10.8, 11.6], "log10_prefactor": 16.4}, {"step": "Ru(CO)3* → Ru(CO)2* + CO*", "note": "Its top isn't a converged saddle, but is held where a learned potential's was.", "rev-vdW-DF2": [-0.11, 0.21, 11.0, 11.3, 11.6], "r²SCAN+rVV10": [-0.18, 0.24, 10.7, 11.1, 11.4], "optB88-vdW": [-0.08, 0.23, 10.8, 11.2, 11.5], "RPBE": [-0.05, 0.26, 10.4, 10.9, 11.2], "log10_prefactor": 13.2}, {"step": "Ru(CO)2* → Ru(CO)* + CO*", "rev-vdW-DF2": [0.18, 0.41, 9.1, 9.9, 10.5], "r²SCAN+rVV10": [0.25, 0.51, 8.0, 9.0, 9.7], "optB88-vdW": [0.07, 0.33, 10.0, 10.6, 11.1], "RPBE": [-0.23, 0.13, 12.1, 12.4, 12.6], "bonds_at_the_saddle": "Ru–O 3.27 Å", "log10_prefactor": 13.5}, {"step": "Ru(CO)* → Ru* + CO*", "rev-vdW-DF2": [-0.19, 0.27, 10.0, 10.5, 10.9], "r²SCAN+rVV10": [-0.21, 0.27, 9.9, 10.5, 10.8], "optB88-vdW": [-0.22, 0.26, 10.1, 10.5, 10.9], "RPBE": [-0.22, 0.31, 9.6, 10.2, 10.6], "bonds_at_the_saddle": "Ru–C 2.84 Å", "log10_prefactor": 12.9}, {"step": "CO* → CO(g)", "times": "3", "rev-vdW-DF2": [2.03, 2.03, -5.3, -1.7, 0.8], "r²SCAN+rVV10": [2.22, 2.22, -7.3, -3.4, -0.6], "optB88-vdW": [1.99, 1.99, -4.8, -1.3, 1.1], "RPBE": [1.65, 1.65, -1.2, 1.7, 3.7], "log10_prefactor": 16.2}, {"step": "2 H* → H2*, with no saddle by assumption", "note": "Many starts of H2* fell apart as they relaxed on the learned potential PET-MAD, so the simulation lets it split and rejoin with no saddle, beside any path that has one. DFT didn't test that.", "reaction_energy_eV": {"rev-vdW-DF2": 0.71, "r²SCAN+rVV10": 0.77, "optB88-vdW": 0.67, "RPBE": 0.66}}, {"step": "H2* → H2(g)", "rev-vdW-DF2": [0.52, 0.52, 9.1, 9.9, 10.5], "r²SCAN+rVV10": [0.69, 0.69, 7.3, 8.5, 9.3], "optB88-vdW": [0.44, 0.44, 9.9, 10.6, 11.1], "RPBE": [0.28, 0.28, 11.6, 12.0, 12.3], "log10_prefactor": 14.5}, {"step": "Ru* → Ru(s)", "reaction_energy_eV": {"rev-vdW-DF2": -1.34, "r²SCAN+rVV10": -1.37, "optB88-vdW": -1.26, "RPBE": -1.24}}]}]}, "competing_reactions": {"fastest_steps_of_each_reactant_and_ligand": {"Ru(chd)(CO)3*": [{"step": "Ru(chd)(CO)3* → Ru(chd)(CO)2* + CO*", "rev-vdW-DF2": [-0.52, 0.2, 11.0, 11.4, 11.7], "r²SCAN+rVV10": [-0.49, 0.23, 10.7, 11.2, 11.5], "optB88-vdW": [-0.64, 0.11, 12.0, 12.2, 12.4], "RPBE": [-0.77, 0.14, 11.6, 11.9, 12.1], "bonds_at_the_saddle": "Ru–C 2.72 Å", "log10_prefactor": 13.2}, {"step": "Ru(chd)(CO)3* → Ru(cyclo[CH2CHCHCHCHCH])(CO)3* + H*", "values": "as above"}, {"step": "Ru(chd)(CO)3* → Ru(CO)3* + chd*", "note": "Its top isn't a converged saddle, but is held where a learned potential's was.", "rev-vdW-DF2": [-0.57, 1.55, -2.1, 0.7, 2.6], "r²SCAN+rVV10": [-0.62, 1.54, -2.0, 0.8, 2.7], "optB88-vdW": [-0.6, 1.49, -1.4, 1.2, 3.1], "RPBE": [-0.31, 1.98, -6.7, -3.1, -0.6], "log10_prefactor": 14.3}, {"step": "Ru(chd)(CO)3* → Ru(chd)(CO)3(g)", "rev-vdW-DF2": [3.74, 3.74, -19.1, -12.2, -7.3], "r²SCAN+rVV10": [4.39, 4.39, -26.0, -17.9, -12.2], "optB88-vdW": [3.45, 3.45, -16.0, -9.6, -5.2], "RPBE": [1.2, 1.2, 8.0, 10.2, 11.7], "log10_prefactor": 20.7}], "N2H4*": [{"step": "N2H4* → 2 NH2*", "rev-vdW-DF2": [-1.65, 0.31, 10.5, 11.0, 11.3], "r²SCAN+rVV10": [-1.76, 0.4, 9.5, 10.2, 10.6], "optB88-vdW": [-1.67, 0.26, 11.0, 11.4, 11.7], "RPBE": [-1.59, 0.29, 10.7, 11.1, 11.4], "bonds_at_the_saddle": "N–N 1.89 Å", "log10_prefactor": 13.7}, {"step": "N2H4* → NH2NH* + H*", "rev-vdW-DF2": [-0.74, 0.86, 6.3, 7.6, 8.4], "r²SCAN+rVV10": [-0.81, 0.93, 5.6, 7.0, 7.9], "optB88-vdW": [-0.68, 0.9, 5.9, 7.2, 8.2], "RPBE": [-0.61, 0.92, 5.7, 7.1, 8.0], "bonds_at_the_saddle": "N–H 1.53 Å", "log10_prefactor": 15.1}, {"step": "N2H4* → N2H4(g)", "rev-vdW-DF2": [1.74, 1.74, -0.6, 2.4, 4.5], "r²SCAN+rVV10": [1.91, 1.91, -2.5, 0.9, 3.2], "optB88-vdW": [1.68, 1.68, 0.0, 2.9, 5.0], "RPBE": [0.78, 0.78, 9.5, 10.8, 11.7], "log10_prefactor": 17.7}], "chd*": [{"step": "chd* → cyclo[CH2CHCHCHCHCH]* + H*", "rev-vdW-DF2": [-0.78, 0.02, 13.0, 13.1, 13.1], "r²SCAN+rVV10": [-0.83, 0.02, 13.0, 13.1, 13.1], "optB88-vdW": [-0.72, 0.09, 13.0, 13.1, 13.1], "RPBE": [-0.64, 0.1, 12.9, 12.9, 13.0], "bonds_at_the_saddle": "C–H 1.39 Å", "log10_prefactor": 13.2}, {"step": "chd* → chd(g)", "rev-vdW-DF2": [2.48, 2.48, -8.4, -3.8, -0.6], "r²SCAN+rVV10": [2.89, 2.89, -12.8, -7.4, -3.7], "optB88-vdW": [2.29, 2.29, -6.4, -2.1, 0.8], "RPBE": [0.72, 0.72, 10.3, 11.7, 12.6], "log10_prefactor": 18.0}], "CO*": [{"step": "CO* → CO(g)", "values": "as above"}, {"step": "CO* → C* + O*", "rev-vdW-DF2": [-0.25, 2.03, -8.7, -5.1, -2.5], "r²SCAN+rVV10": [-0.44, 2.07, -9.1, -5.4, -2.8], "optB88-vdW": [-0.18, 2.13, -9.8, -5.9, -3.2], "RPBE": [0.21, 2.42, -12.9, -8.5, -5.4], "bonds_at_the_saddle": "C–O 1.77 Å", "log10_prefactor": 12.8}]}, "the_precursor_alone": {"about": "One dose and purge of the precursor on the clean face at 400 °C, in rev-vdW-DF2's simulation.", "gases_given_off_less_taken_up_per_nm2": {"CO(g)": 370000, "H2(g)": 120000, "Ru(chd)(CO)3(g)": -120000, "C6H6(g)": 120000, "chd(g)": 2.4}, "left_on_each_nm2": {"CCHC*": 0.75, "C2*": 0.13}, "one_of_its_routes": "Ru(chd)(CO)3(g) → Ru(s) + C6H6(g) + 3 CO(g) + H2(g)", "steps": [{"step": "Ru(chd)(CO)3(g) → Ru(chd)(CO)3*", "values": "as above"}, {"step": "Ru(chd)(CO)3* → Ru(cyclo[CH2CHCHCHCHCH])(CO)3* + H*", "values": "as above"}, {"step": "Ru(cyclo[CH2CHCHCHCHCH])(CO)3* → Ru(CO)3* + cyclo[CH2CHCHCHCHCH]*", "values": "as above"}, {"step": "cyclo[CH2CHCHCHCHCH]* → C6H6* + H*", "values": "as above"}, {"step": "C6H6* → C6H6(g)", "values": "as above"}, {"step": "Ru(CO)3* → Ru(CO)2* + CO*", "values": "as above"}, {"step": "Ru(CO)2* → Ru(CO)* + CO*", "values": "as above"}, {"step": "Ru(CO)* → Ru* + CO*", "values": "as above"}, {"step": "CO* → CO(g)", "times": "3", "values": "as above"}, {"step": "2 H* → H2*", "rev-vdW-DF2": [0.71, 0.75, 5.9, 7.5, 8.5], "r²SCAN+rVV10": [0.77, 0.79, 5.4, 7.0, 8.2], "optB88-vdW": [0.67, 0.72, 6.4, 7.9, 8.9], "RPBE": [0.66, 0.7, 6.5, 7.9, 9.0], "bonds_at_the_saddle": "H–H 1.18 Å", "log10_prefactor": 14.1}, {"step": "H2* → H2(g)", "values": "as above"}, {"step": "Ru* → Ru(s)", "values": "as above"}]}, "by_thermodynamics": {"about": "Each reactant's most favourable overall reaction by itself or with the film, whatever its rate, among the calculated solids and this network's gases, by rev-vdW-DF2's free energy at 300 °C.", "Ru(chd)(CO)3": {"reaction": "Ru(chd)(CO)3(g) → Ru(s) + 11/2 C(s) + 3/2 CO2(g) + 2 CH4(g)", "electronic energy, and free energy at 200, 300 and 400 °C with each gas at 1 bar, in eV": {"rev-vdW-DF2": [-3.62, -4.99, -5.26, -5.51], "r²SCAN+rVV10": [-3.72, -5.1, -5.36, -5.61], "optB88-vdW": [-3.59, -4.96, -5.23, -5.48], "RPBE": [-2.92, -4.29, -4.55, -4.81]}, "agreement": "The functionals agree on the sign at 300 °C, where they differ by up to 0.81 eV, or 16% of its mean size."}, "N2H4": {"reaction": "N2H4(g) → 2 H2(g) + N2(g)", "electronic energy, and free energy at 200, 300 and 400 °C with each gas at 1 bar, in eV": {"rev-vdW-DF2": [-0.21, -1.88, -2.13, -2.38], "r²SCAN+rVV10": [-0.06, -1.73, -1.98, -2.23], "optB88-vdW": [-0.34, -2.0, -2.25, -2.51], "RPBE": [-0.4, -2.07, -2.32, -2.57]}, "agreement": "The functionals agree on the sign at 300 °C, where they differ by up to 0.34 eV, or 16% of its mean size."}}, "decomposition_in_the_gas": {"method": "Single points in Gaussian bases in our DFT code, on PBE0-D3(BJ) structures, for the single steps that a search with the learned potential OrbMol-v2 found likeliest. Saddles have transition-state theory's rates, and bonds that break without one a ceiling, from rejoining at every collision. The rates are for 10 Pa of the vapour in 100 Pa of N2, and are forward ones alone, so less is lost where the products rejoin. Surfaces, chains and routes of several steps aren't counted, and can be far faster. Against 5 measured rates of silanes' and aluminium alkyls' eliminations at high pressure, the rates were off by a mean factor of 18.1 in ωB97M-V, 19.8 in PBE0-D3(BJ) and 86.0 in r²SCAN-D4. As free-energy barriers, in ωB97M-V, 8 differences between them of over 0.2 eV (0.68 on average) were 29% off, and 100% had the right sign. So ωB97M-V missed our pass mark (tenfold, with differences under 50% off and 85% right in sign). No transition metal's rate was checked, nor the slowing at low pressure. These rates aren't in the simulation.", "Ru(chd)(CO)3": {"fastest_at_400_°C": "Ru(chd)(CO)3 → Ru(chd)(CO)2 + CO", "doubts": ["A cyclic diene can pass its hydrogens to the metal and on to another ligand, or lose them as H2, in several steps, which the total lacks."], "log10 of a ceiling on the calculated channels' forward rate per second at 200, 300 and 400 °C": {"ωB97M-V": [0.9, 4.0, 5.7], "PBE0-D3(BJ)": [-1.1, 2.3, 4.6], "r²SCAN-D4": [-1.6, 1.9, 4.3], "ωB97M(2)": [-0.6, 2.7, 4.9], "CCSD(T)": [0.6, 3.7, 5.6]}}, "N2H4": {"fastest_at_400_°C": "N2H4 → 2 NH2", "doubts": ["The total lacks N2H4 → NHNH + H2, which has no rate but may be faster."], "log10 of a ceiling on the calculated channels' forward rate per second at 200, 300 and 400 °C": {"ωB97M-V": [-16.7, -11.6, -8.0], "PBE0-D3(BJ)": [-16.1, -11.1, -7.6], "r²SCAN-D4": [-13.5, -9.0, -5.9], "ωB97M(2)": [-16.8, -11.7, -8.1], "CCSD(T)": [-15.6, -10.7, -7.3]}}}}, "simulated_growth": {"about": "Simulated every 25 °C. Growth is the metal's atoms a nm² in the last cycle, and counts from 0.15. It's unlimited, as in chemical vapour deposition, if it's over 30 or if a dose of the precursor by itself still deposits over a quarter as much after 200 to 1,900 s of it, on the shared steps, which lack any traps or routes that this cycle's add. That deposit may then still be changing, by tenfold or more. What one reactant deposits otherwise is named at about that share, and etching is a net loss of the metal. Such rates assume an endless supply of gas. Self-limited growth needn't be saturated, since the cycle may clear the residues that stop a reactant by itself. A window is where growth is self-limited, the metal's share of the deposit is within 9 at.% of the film's, the precursor doesn't go on depositing with its residues, and no foreign solid is named. One is named only if it's favoured at the end of every dose (in unlimited growth, of the precursor's), among the elements and the incomplete set of compounds, nearly all binary, that were calculated. The face also has to hold over one atom a nm² of each of its foreign elements, even if only in whole ligands, so a solid may be favoured within a window too. Of several, the one that gains most for each of its atoms is named, though another may be more stable. Where the cycles swing, and no solid passes that test in all of them, one that passes it in over half of them is named. All four functionals put every checked deposition from a halide, a carbonyl or RuO4 too far uphill, by about half of its enthalpy's mean size, so a lack of growth, or etching, may be false even where they agree.", "doubt": "The precursor's carbon has no sink in the model's main runs, so any that stays shuts the face, and limits the growth by assumption. A lack of deposition by the precursor alone, or a window's upper end, is therefore no sign that it's stable. In the other limit, if its carbon can also become graphite with no barrier, which may be too easy, the precursor alone first goes on depositing at 100 °C in rev-vdW-DF2. Only bare C atoms and chains become graphite, so any other fragments can jam the face, and delay that by over 100 K.", "rev-vdW-DF2": {"outcomes": {"50 to 75 °C": "no growth of Ru", "100 to 525 °C": "unlimited growth, with solid C favoured", "550 to 600 °C": "unlimited growth, with solid C favoured; the precursor by itself deposits more if its residues can form RuC (which is unstable to its elements at 300 °C, and so stands for an impure film)", "625 to 650 °C": "unlimited growth, with solid C favoured"}, "°C": [100, 200, 250, 300, 350, 400], "Ru in a cycle": [0.86, 43, 960, 11000, 75000, 130000, 120000], "Ru from the precursor alone, with no sink for its carbon": [0.81, 42, 960, 100000], "Ru from the precursor alone, if its residues can form solids, and its carbon graphite, with no barrier": [0.81, 42, 960, 11000, 76000, 130000, 120000], "where_the_layer_swings_from_cycle_to_cycle_so_that_the_last_ones'_mean_is_given": "350 to 375 °C", "C left in broken ligands by its first dose": [0, 0, 0, 0.075, 0.91, 4.7, 11], "at_75_°C_where_the_cycles_give_no_growth": {"left_on_each_nm2": {"CO*": 12, "NH*": 11, "H*": 3.9, "N*": 0.27}, "most_limiting_step": "CO* → CO(g), in the dose and purge of Ru(chd)(CO)3. Its barrier on the bare face is 2.03 eV. Made ten times faster both ways, it raises the growth a few cycles later from 0.079 to 0.49, the most of 7 tried that pile up no residue. Over the last 20 of 200 more cycles the mean growth is 0.49 with that haste, and 0.08 without."}}, "r²SCAN+rVV10": {"outcomes": {"50 to 75 °C": "no growth of Ru", "100 to 575 °C": "unlimited growth, with solid C favoured", "600 to 650 °C": "unlimited growth, with solid C favoured; the precursor by itself deposits more if its residues can form RuC (which is unstable to its elements at 300 °C, and so stands for an impure film)"}, "°C": [100, 200, 250, 300, 350, 400], "Ru in a cycle": [0.19, 7.0, 190, 2800, 25000, 120000, 120000], "Ru from the precursor alone, with no sink for its carbon": [0.19, 6.9, 190, 2700, 5500, 12000, 57000], "Ru from the precursor alone, if its residues can form solids, and its carbon graphite, with no barrier": [0.19, 6.9, 190, 2800, 25000, 120000, 120000], "C left in broken ligands by its first dose": [0, 0, 0, 0.014, 0.17, 1.1, 3.9], "at_75_°C_where_the_cycles_give_no_growth": {"left_on_each_nm2": {"CO*": 12, "NH*": 11}, "most_limiting_step": "CO* → CO(g), in the dose and purge of Ru(chd)(CO)3. Its barrier on the bare face is 2.22 eV. Made ten times faster both ways, it raises the growth a few cycles later from 0.042 to 0.23, the most of 12 tried that pile up no residue. Over the last 20 of 200 more cycles the mean growth is 0.23 with that haste, and 0.042 without."}}, "optB88-vdW": {"outcomes": {"50 °C": "no growth of Ru", "100 to 550 °C": "unlimited growth, with solid C favoured", "575 to 600 °C": "unlimited growth, with solid C favoured; the precursor by itself deposits more if its residues can form RuC (which is unstable to its elements at 300 °C, and so stands for an impure film)", "625 to 650 °C": "unlimited growth, with solid C favoured"}, "°C": [100, 200, 250, 300, 350, 400], "Ru in a cycle": [2.5, 100, 1900, 19000, 88000, 130000, 120000], "Ru from the precursor alone, with no sink for its carbon": [2.4, 100, 1900, 18000], "Ru from the precursor alone, if its residues can form solids, and its carbon graphite, with no barrier": [2.4, 100, 1900, 19000, 89000, 130000, 120000], "where_the_layer_swings_from_cycle_to_cycle_so_that_the_last_ones'_mean_is_given": "325 to 350 °C", "C left in broken ligands by its first dose": [0, 0, 0, 6.3, 15], "at_50_°C_where_the_cycles_give_no_growth": {"left_on_each_nm2": {"CO*": 12, "NH*": 11, "H*": 1.4, "N*": 0.069}, "most_limiting_step": "CO* → CO(g), in the dose and purge of Ru(chd)(CO)3. Its barrier on the bare face is 1.99 eV. Made ten times faster both ways, it raises the growth a few cycles later from 0.019 to 0.13, the most of 8 tried that pile up no residue. Over the last 20 of 200 more cycles the mean growth is 0.12 with that haste, and 0.019 without."}}, "RPBE": {"°C": [100, 200, 250, 300, 350, 400], "Ru in a cycle": [900, 2900, 7800, 17000], "Ru from the precursor alone, with no sink for its carbon": [900, 2700, 450, 110], "Ru from the precursor alone, if its residues can form solids, and its carbon graphite, with no barrier": [900, 2900, 7600, 12000], "C left in broken ligands by its first dose": [0, 0, 0, 0, 0.017, 0.49], "at_75_°C_where_the_cycles_give_no_growth": {"most_limiting_step": "CO* → CO(g), in the dose and purge of Ru(chd)(CO)3. Its barrier on the bare face is 1.65 eV. Made ten times faster both ways, it raises the growth a few cycles later from 0.11 to 0.47, the most of 8 tried that pile up no residue. Over the last 20 of 200 more cycles the mean growth is 0.49 with that haste, and 0.11 without."}}, "rev-vdW-DF2, if every adsorbate crowds every other": {"50 to 275 °C": "no growth of Ru", "300 to 425 °C": "unlimited growth", "450 to 575 °C": "unlimited growth, with solid C favoured", "600 °C": "unlimited growth, with solid C favoured; the precursor by itself deposits more if its residues can form RuC (which is unstable to its elements at 300 °C, and so stands for an impure film)", "625 to 650 °C": "unlimited growth, with solid C favoured"}}, "one_simulated_cycle": {"about": "Cycle 100 of rev-vdW-DF2's simulation at 100 °C, on each nm². Only the largest amounts are given.", "doses": [{"dose": "Ru(chd)(CO)3", "gases_given_off_less_taken_up": {"CO(g)": 2.6, "Ru(chd)(CO)3(g)": -0.86, "C6H6(g)": 0.86, "H2(g)": 0.49}, "left_after_its_purge": {"CO*": 12, "NH*": 11, "H*": 3.6, "N*": 0.4}}, {"dose": "N2H4", "gases_given_off_less_taken_up": {"H2(g)": 0.38}, "left_after_its_purge": {"CO*": 12, "NH*": 10, "H*": 2.9, "N*": 0.46}}]}, "simulated_window_up_to_400_°C": {"rev-vdW-DF2": "none", "r²SCAN+rVV10": "none", "optB88-vdW": "none", "RPBE": "none", "agreement": "No functional has one.", "rev-vdW-DF2, if every adsorbate crowds every other": "none"}}